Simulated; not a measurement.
{"series": "Core levels after adsorption of the compounds MCl3 on Si(100)-(2×1), with one H on each dimer atom", "what_changes": "the central atom M", "about": "These values are gathered from the members' own records, and the series may have further members that aren't given here. A pair of members is compared in the methods that have both. The methods disagree on it if two put it in opposite orders, each by more than any stated margin, and it's otherwise too close to tell if one is within that margin. Signs are counted likewise. A percentage is null where the mean size is within the margin. Agreement between methods doesn't show that they're right.", "quantities": [{"quantity": "shift of the named atom's line from the free molecule's, in eV", "methods_and_checks": ["Plane-wave PAW DFT in VASP 6.6.1, as the difference of total energies with and without a core hole, corrected on a surface for the hole's periodic images. Each functional takes the same structure, which r²SCAN+rVV10 in our DFT code relaxed, mostly from a learned potential's proposal. Each element's binding energies are tied to one measured line, so the functionals' agreement on their size shows little, and it's their changes between members that test them. The runs have a frozen core, and on our test molecules r²SCAN's 2p shifts of Al, Si, P and S were on average 6 to 7% larger than all-electron PySCF's, by up to 0.6 eV, and some metals' were off by as large a share or more. A small shift whose initial- and final-state parts nearly cancel can be off by a larger one. A member with unlike atoms of an element gives the sort that its note names. Unless the quantity names an element, that atom can be of another element from one member to the next, as the one that binds comes first. Outside metals each face has its own zero, its vacuum level, so a change of binding energy between faces includes that of their potentials, and spectra wouldn't show it as it stands. Members can differ in their site and coverage, and their own records have the known errors."], "members": [{"member": "AlCl3", "note": "2p3/2 of Al in AlCl3, bonded to H and 3 Cl; counted from free AlCl3's Al bonded to 3 Cl; its sort is unchecked against measurements", "r²SCAN": -2.78, "HSE06": -2.79, "PBEsol": -2.84}, {"member": "InCl3", "note": "3d5/2 of In in InCl3, bonded to H and 3 Cl; counted from free InCl3's In bonded to 3 Cl; its own record has a doubt; its sort is unchecked against measurements. Its energy was slow to settle, probably as electrons drifted into a level that the hole pulls down, so every functional's value may include some or all of that transfer.", "r²SCAN": -2.76, "HSE06": -2.72, "PBEsol": -2.82}], "agreement": {"margin": 0.1, "all methods": {"on_each_member's_sign": {"agree": 2, "disagree": 0}, "on_each_pair's_order": {"agree": 0, "disagree": 0, "too_close_to_tell": 1}}, "HSE06 against r²SCAN": {"on_each_member's_sign": {"agree": 2, "disagree": 0}, "on_each_pair's_order": {"agree": 0, "disagree": 0, "too_close_to_tell": 1}, "mean_difference": 0.015, "mean_absolute_difference_as_percent_of_the_mean_size": 0.9, "mean_absolute_difference_in_changes_between_members_as_percent_of_their_mean_size": null}, "PBEsol against r²SCAN": {"on_each_member's_sign": {"agree": 2, "disagree": 0}, "on_each_pair's_order": {"agree": 0, "disagree": 0, "too_close_to_tell": 1}, "mean_difference": -0.06, "mean_absolute_difference_as_percent_of_the_mean_size": 2.2, "mean_absolute_difference_in_changes_between_members_as_percent_of_their_mean_size": null}}}, {"quantity": "Cl 2p3/2 binding energy from the clean face's vacuum level, in eV", "methods_and_checks": ["Plane-wave PAW DFT in VASP 6.6.1, as the difference of total energies with and without a core hole, corrected on a surface for the hole's periodic images. Each functional takes the same structure, which r²SCAN+rVV10 in our DFT code relaxed, mostly from a learned potential's proposal. Each element's binding energies are tied to one measured line, so the functionals' agreement on their size shows little, and it's their changes between members that test them. The runs have a frozen core, and on our test molecules r²SCAN's 2p shifts of Al, Si, P and S were on average 6 to 7% larger than all-electron PySCF's, by up to 0.6 eV, and some metals' were off by as large a share or more. A small shift whose initial- and final-state parts nearly cancel can be off by a larger one. A member with unlike atoms of an element gives the sort that its note names. Unless the quantity names an element, that atom can be of another element from one member to the next, as the one that binds comes first. Outside metals each face has its own zero, its vacuum level, so a change of binding energy between faces includes that of their potentials, and spectra wouldn't show it as it stands. Members can differ in their site and coverage, and their own records have the known errors."], "members": [{"member": "AlCl3", "note": "2p3/2 of Cl in AlCl3, bonded to Al; its sort is unchecked against measurements", "r²SCAN": 203.92, "HSE06": 203.89, "PBEsol": 203.89}, {"member": "GaCl3", "note": "2p3/2 of Cl in GaCl3, bonded to Ga; its sort is unchecked against measurements", "r²SCAN": 203.8, "HSE06": 203.79, "PBEsol": 203.78}, {"member": "InCl3", "note": "2p3/2 of Cl in InCl3, bonded to In; its sort is unchecked against measurements", "r²SCAN": 203.56, "HSE06": 203.55, "PBEsol": 203.55}], "agreement": {"margin": 0.1, "all methods": {"on_each_member's_sign": {"agree": 3, "disagree": 0}, "on_each_pair's_order": {"agree": 2, "disagree": 0, "too_close_to_tell": 1}}, "HSE06 against r²SCAN": {"on_each_member's_sign": {"agree": 3, "disagree": 0}, "on_each_pair's_order": {"agree": 2, "disagree": 0, "too_close_to_tell": 1}, "mean_difference": -0.0167, "mean_absolute_difference_as_percent_of_the_mean_size": 0.0, "mean_absolute_difference_in_changes_between_members_as_percent_of_their_mean_size": 5.6}, "PBEsol against r²SCAN": {"on_each_member's_sign": {"agree": 3, "disagree": 0}, "on_each_pair's_order": {"agree": 3, "disagree": 0}, "mean_difference": -0.02, "mean_absolute_difference_as_percent_of_the_mean_size": 0.0, "mean_absolute_difference_in_changes_between_members_as_percent_of_their_mean_size": 5.6}}}]}